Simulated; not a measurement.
{"material": "amorphous Si₇₀P₂₁Ca₉ oxide", "family": "silicate glasses and oxynitrides", "design": {"base": "Si", "second": "Ca", "second_percent": 9, "third": "P", "third_percent": 21, "fourth": null, "fourth_percent": 0, "nitrogen": 0}, "nominal_atomic_percent": {"Ca": 2.99, "O": 66.83, "P": 6.97, "Si": 23.22}, "method": "One cell of this glass, which learned potentials quenched from the melt and DFT then relaxed. One cell's values scatter about the glass's. Springs kept the hot anions from pairing. So fast a quench leaves more disorder than a real glass has, and the composition may really crystallise or unmix. VASP then calculated the cells in r²SCAN+rVV10 at one k-point, without spin. A cell counts as relaxed if no force is over 0.15 eV/Å. A learned potential proposes how the ions follow a strain or a field, and directions in which it slides are pinned. That can leave one cell's modulus a fifth too high. The moduli are Voigt's averages, an upper bound. Neighbours are counted within 1.32 times the cation's usual distance to its three nearest anions, and their means are over the cations. The mean bond length averages each kind of bond's median. The formation energy is from the elements' crystals and molecules, whose runs had their own cutoff and k-meshes, with no correction. The electrons' responses are plain r²SCAN's. The spectrum is of independent electrons on a finer mesh, with the empty bands raised by HSE06's shift. Tauc's line is fitted where α is 30,000 to 200,000 per cm, and no gap is given where it ends well below the cells' lowest transitions. The index is at 633 nm, from ε∞ in a finite field, with that spectrum's dispersion.", "check_against_measurements": {"summary": "Against measurements on dense films and bulk glasses of oxides and oxynitrides, this method's mean error, and its root-mean-square error in a change, were: density 1% low and 5% (45 cases); Young's modulus 18% low and 21% (29 cases); index 1% high and 3% (34 cases); dielectric constant κ 3% low and 37% (76 cases); Tauc gap 13% low and 23% (31 cases, and 1 with no value). Over amorphous materials of all sorts, they were 1% high and 2% for 50 bond lengths, and 1% high and 13% for 53 coordination numbers. No formation energy or thermal conductivity was compared.", "properties": {"density": {"bar": "met", "least_change_taken_as_resolved": "12%"}, "Young's modulus": {"bar": "missed, with an error in a change of 21% (23% among films), against a bar of 11% and 64% for predicting no change", "least_change_taken_as_resolved": "26%"}, "refractive index": {"bar": "missed, with an error in a change of 4.1% among films, against a bar of 3.5% and 19% for predicting no change", "least_change_taken_as_resolved": "7%"}, "dielectric constant κ": {"bar": "missed, with an error in a change of 37% (45% among films), against a bar of 15% and 90% for predicting no change", "least_change_taken_as_resolved": "57%"}, "Tauc gap": {"bar": "missed, with an error in a change of 23%, against a bar of 9% and 39% for predicting no change", "least_change_taken_as_resolved": "26%"}, "mean bond length": {"bar": "missed, with an error in a change of 2.7% among films, against a bar of 2% and 22% for predicting no change", "least_change_taken_as_resolved": "4%"}, "mean coordination number": {"bar": "missed, with an error in a change of 13% (15% among films), against a bar of 10% and 69% for predicting no change", "least_change_taken_as_resolved": "17%"}}}, "atoms_in_the_cell": {"Ca": 3, "O": 64, "P": 6, "Si": 23}, "density_g_per_cm3": 2.403, "youngs_modulus_gpa": 57.375, "mean_coordination": 4.156, "mean_bond_length_angstrom": 1.7, "formation_energy_ev_per_atom": -2.853, "static_dielectric_constant": 4.716, "refractive_index": 1.509, "tauc_gap_ev": 7.14, "bulk_modulus_gpa": 40.147, "shear_modulus_gpa": 22.735, "electronic_dielectric_constant": 2.251, "hse06_gap_between_levels_at_gamma_ev": 5.764, "failures": [], "structure_from_the_learned_potential": {"cubic_cell_side_angstrom": 11.1, "positions_angstrom": {"Ca": [[1.664, 4.619, 8.117], [7.952, 3.795, 8.099], [10.81, 5.798, 10.869]], "O": [[6.808, 4.573, 6.292], [0.94, 6.466, 9.117], [2.917, 2.905, 5.609], [5.495, 3.021, 8.433], [9.372, 6.55, 5.833], [8.275, 2.719, 1.64], [10.676, 10.86, 7.755], [3.119, 0.19, 6.09], [10.624, 1.228, 2.111], [3.75, 3.015, 1.253], [4.762, 0.859, 9.832], [7.081, 7.895, 5.847], [9.72, 8.605, 3.375], [2.046, 7.925, 0.895], [3.483, 7.343, 3.008], [6.049, 4.277, 1.116], [6.968, 7.59, 10.546], [10.296, 2.379, 8.308], [5.866, 2.179, 2.59], [1.329, 5.729, 2.12], [0.587, 8.447, 7.333], [0.935, 1.645, 6.571], [6.1, 10.061, 11.073], [0.213, 5.008, 6.415], [7.58, 10.847, 5.817], [1.358, 3.526, 3.744], [3.218, 1.877, 3.4], [1.302, 9.01, 9.748], [7.993, 6.775, 8.132], [3.136, 2.008, 8.01], [7.338, 4.188, 3.548], [9.924, 9.951, 1.167], [5.13, 0.435, 4.59], [4.584, 7.117, 5.997], [9.578, 1.321, 5.934], [7.764, 1.647, 7.567], [0.557, 10.179, 3.163], [4.97, 9.6, 6.279], [9.852, 7.256, 1.021], [3.53, 9.781, 10.752], [4.335, 0.457, 1.353], [9.387, 4.368, 9.738], [10.643, 3.862, 1.833], [10.707, 9.777, 5.334], [3.679, 5.75, 1.044], [4.153, 4.27, 10.24], [7.428, 2.187, 5.129], [9.124, 8.816, 7.19], [0.82, 3.777, 9.919], [5.458, 7.524, 8.44], [10.609, 5.397, 4.007], [5.212, 8.163, 1.46], [5.239, 0.735, 7.179], [10.076, 2.121, 10.926], [7.72, 8.754, 1.68], [9.173, 4.078, 5.517], [2.924, 7.713, 8.006], [1.311, 10.603, 0.765], [3.748, 4.384, 3.733], [5.862, 6.293, 3.086], [0.924, 7.886, 4.215], [5.361, 8.622, 3.915], [6.383, 5.258, 9.307], [4.059, 5.325, 7.897]], "P": [[5.053, 7.48, 2.877], [2.882, 3.258, 4.072], [10.174, 5.253, 5.497], [4.708, 11.083, 5.901], [11.092, 8.998, 4.033], [7.984, 1.115, 6.165]], "Si": [[2.03, 9.333, 0.043], [6.543, 8.642, 0.62], [6.895, 3.378, 2.223], [10.461, 3.168, 9.738], [4.686, 1.609, 8.423], [2.506, 1.622, 6.55], [9.856, 2.466, 1.381], [4.689, 10.858, 11.037], [4.231, 6.948, 7.55], [4.452, 4.366, 0.743], [5.579, 8.298, 5.49], [2.606, 6.696, 1.797], [5.013, 4.479, 8.931], [7.513, 3.824, 5.112], [0.463, 4.63, 2.926], [4.352, 1.829, 2.187], [8.359, 7.502, 6.719], [9.33, 8.533, 1.749], [6.74, 6.852, 9.149], [0.034, 10.825, 1.755], [10.551, 9.484, 6.923], [10.587, 1.269, 7.187], [1.412, 7.882, 8.588]]}}, "structure_relaxed_by_dft": {"cubic_cell_side_angstrom": 11.095, "positions_angstrom": {"Ca": [[1.658, 4.607, 8.109], [7.943, 3.788, 8.11], [10.818, 5.795, 10.865]], "O": [[6.782, 4.569, 6.306], [0.93, 6.455, 9.098], [2.911, 2.89, 5.598], [5.494, 3.019, 8.427], [9.372, 6.549, 5.828], [8.269, 2.729, 1.644], [10.64, 10.864, 7.751], [3.123, 0.181, 6.097], [10.614, 1.222, 2.107], [3.741, 3.0, 1.232], [4.77, 0.87, 9.844], [7.075, 7.875, 5.835], [9.737, 8.585, 3.381], [2.055, 7.933, 0.909], [3.501, 7.33, 3.012], [6.037, 4.276, 1.102], [6.964, 7.584, 10.54], [10.282, 2.394, 8.298], [5.855, 2.188, 2.587], [1.324, 5.738, 2.136], [0.586, 8.455, 7.334], [0.933, 1.637, 6.574], [6.112, 10.058, 11.065], [0.196, 4.995, 6.42], [7.582, 10.849, 5.809], [1.368, 3.537, 3.748], [3.202, 1.876, 3.386], [1.3, 8.997, 9.752], [7.991, 6.759, 8.123], [3.135, 2.01, 8.007], [7.322, 4.194, 3.551], [9.935, 9.926, 1.172], [5.13, 0.47, 4.604], [4.569, 7.128, 5.98], [9.569, 1.333, 5.918], [7.756, 1.65, 7.549], [0.56, 10.172, 3.17], [4.98, 9.604, 6.262], [9.863, 7.234, 1.032], [3.538, 9.774, 10.734], [4.337, 0.44, 1.36], [9.386, 4.378, 9.733], [10.644, 3.857, 1.834], [10.693, 9.767, 5.333], [3.66, 5.739, 1.038], [4.14, 4.273, 10.22], [7.419, 2.193, 5.123], [9.112, 8.808, 7.192], [0.827, 3.77, 9.92], [5.458, 7.519, 8.423], [10.595, 5.383, 4.015], [5.211, 8.16, 1.452], [5.234, 0.718, 7.194], [10.063, 2.127, 10.919], [7.725, 8.733, 1.686], [9.148, 4.087, 5.523], [2.923, 7.717, 8.008], [1.322, 10.603, 0.77], [3.768, 4.364, 3.731], [5.885, 6.301, 3.068], [0.948, 7.894, 4.233], [5.369, 8.62, 3.899], [6.373, 5.257, 9.301], [4.056, 5.327, 7.879]], "P": [[5.064, 7.478, 2.866], [2.888, 3.253, 4.068], [10.159, 5.247, 5.501], [4.712, 11.085, 5.903], [0.005, 8.992, 4.04], [7.979, 1.123, 6.147]], "Si": [[2.038, 9.331, 0.046], [6.55, 8.637, 0.621], [6.884, 3.389, 2.222], [10.458, 3.172, 9.734], [4.685, 1.608, 8.429], [2.503, 1.614, 6.548], [9.847, 2.465, 1.382], [4.695, 10.848, 11.034], [4.224, 6.95, 7.536], [4.438, 4.359, 0.729], [5.577, 8.297, 5.475], [2.604, 6.696, 1.806], [5.007, 4.48, 8.913], [7.489, 3.833, 5.115], [0.461, 4.63, 2.93], [4.345, 1.821, 2.18], [8.353, 7.493, 6.712], [9.335, 8.513, 1.757], [6.738, 6.848, 9.14], [0.041, 10.816, 1.756], [10.535, 9.481, 6.924], [10.57, 1.278, 7.179], [1.407, 7.877, 8.585]]}}, "run_times": ["melt and quench on the learned potential PET-MAD-S 1.6 (with VASP's single points, to correct its pressure), 6 runs (96 to 103 atoms): 6,326 to 9,126 s each on 4 vCPUs (AMD EPYC).", "r²SCAN+rVV10 relaxation in VASP, 6 runs (96 to 103 atoms): 228 to 824 s each on 16 vCPUs (AMD EPYC, Intel Xeon).", "r²SCAN response to a field in VASP, 4 runs (96 to 103 atoms): 1,224 to 2,839 s each on 16 vCPUs (AMD EPYC).", "r²SCAN response to a field in VASP (again, by damped steps, as the Born charges had missed their sum rule), 4 runs (96 to 103 atoms): 1,812 to 2,414 s each on 16 vCPUs (AMD EPYC).", "r²SCAN+rVV10 force constants in VASP, 4 runs (96 to 103 atoms): 394 to 751 s each on 16 vCPUs (AMD EPYC).", "r²SCAN+rVV10 elastic constants in VASP, 5 runs (96 to 103 atoms): 846 to 1,414 s each on 16 vCPUs (AMD EPYC).", "HSE06 levels in VASP, 4 runs (96 to 103 atoms): 159 to 360 s each on 16 vCPUs (AMD EPYC, Intel Xeon).", "r²SCAN optical spectrum in VASP, 4 runs (96 to 103 atoms): 516 to 1,106 s each on 16 vCPUs (AMD EPYC).", "r²SCAN+rVV10 elastic constants in VASP, with no result: 1,118 s on 16 vCPUs (AMD EPYC)."]}